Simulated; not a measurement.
{"formula": "Cs2CaSnCl6", "space_group": "Fm-3m", "property": "spin–orbit splittings at the band edges", "method": {"name": "r²SCAN with spin–orbit coupling", "program": "dft", "known_error": "In our tests on 11 semiconductors with no atom heavier than tellurium, r²SCAN's split-off energies were typically 5% under the measured ones (in Carrier and Wei, arXiv:cond-mat/0403409), while its gaps are usually too narrow, and its spin splittings have had only one test against measurement (Sakano et al., arXiv:1205.3005)."}, "notes": ["The bands, and so the gap, were made self-consistent with spin–orbit coupling, with no atom moved.", "The crystal has an inversion, which with time reversal keeps every level twofold, so no band's spins are split.", "The remaining notes are on the crystal's structure and ground state.", "The gap of a halide in r²SCAN+rVV10 is typically 25 to 35% too narrow, by our tests.", "With spin–orbit coupling a gap in r²SCAN+rVV10 is usually too narrow, so it needn't be nearer the real one than the gap without."], "caution": "Some of these results are doubtful; see the notes after them.", "structure": {"cell": {"a": 10.92}, "sites": [["Cs", "8c", 0.25, 0.25, 0.25], ["Ca", "4a", 0, 0, 0], ["Sn", "4b", 0.5, 0.5, 0.5], ["Cl", "24e", 0.2455, 0, 0]], "relaxed_in": "r²SCAN+rVV10", "starting_structure": "a calculated one from the Materials Project"}, "values": {"r²SCAN_gap_without_the_coupling_eV": 3.92, "r²SCAN_gap_with_the_coupling_eV": 3.82, "valence_top_at": "L", "conduction_bottom_at": "L", "valence_spin_splitting_meV": 0, "valence_spin_splitting_coefficient_α_eV_Å": 0, "conduction_spin_splitting_meV": 0, "conduction_spin_splitting_coefficient_α_eV_Å": 0}, "ground_state": {"method": "r²SCAN+rVV10", "program": "dft", "energy_above_hull_meV_per_atom": 30, "magnetic_order": "none"}, "notes_on_the_results": {"notes": ["Without the coupling, the conduction edge at L has three levels within 410 meV. With it, the second pair of levels there lies 458 meV higher than the first, and the third 635 meV higher. The closest fit to one threefold level has a split-off energy of 392 meV. That doesn't count as a value, since levels so far apart may be unrelated, and fit by chance.", "Without the coupling, the valence edge isn't a threefold level that lies clear of the other bands, so it gets no split-off energy."]}, "run_times": {"this_property": ["r²SCAN single point, 2 runs (10 atoms): 9 s (3×3×3 k-mesh) and 13 s (5×5×5 k-mesh) on 4 vCPUs (Intel Xeon).", "r²SCAN single point with band energies, 2 runs (10 atoms, 3×3×3 k-mesh): 10 s (bands at 3 k-points) and 18 s (bands at 21 k-points) on 4 vCPUs (Intel Xeon).", "r²SCAN+SOC single point with band energies (10 atoms, 3×3×3 k-mesh, with a search for the band edges over many further k-points): 8 s on 16 vCPUs (Intel Xeon).", "Together these used 5.5 vCPU-minutes."]}}